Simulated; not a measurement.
{"formula": "RbLiTcBr6", "space_group": "P-31c", "property": "Bader charges", "method": {"name": "r²SCAN+rVV10, with Bader's analysis of the density", "program": "our DFT code", "known_error": "In our tests on over 100 crystals, our DFT code's and VASP's mean charges of an element differed by 0.01 e in the median, and by about 0.3 e at most, in perchlorates, where our DFT code's match a calculation with all the electrons."}, "notes": ["A Bader charge is not an oxidation state: in a salt it's usually smaller, and in an alloy it also counts how the atoms share the space.", "Our own script averages the atoms' charges, and gives any maximum of the density on a bond between two like atoms of a non-metal or metalloid to those atoms.", "The remaining notes are on the crystal's structure and ground state.", "Without a U, the gap in r²SCAN+rVV10 of a compound with moments on an open d shell can be several times too narrow.", "r²SCAN+rVV10 can choose the wrong magnetic order, or give one to a crystal that really has none."], "structure": {"cell": {"a": 6.733, "c": 15.089}, "sites": [["Rb", "2b", 0, 0, 0], ["Li", "2c", "1/3", "2/3", 0.25], ["Tc", "2d", "2/3", "1/3", 0.25], ["Br", "12i", 0.0184, 0.3729, 0.6531]], "relaxed_in": "r²SCAN+rVV10", "starting_structure": "a calculated one from the Alexandria database"}, "values": {"mean_charges_e": {"Rb": 0.87, "Li": 0.91, "Tc": 1.45, "Br": -0.54}, "mean_basin_volumes_Å3": {"Rb": 29.2, "Li": 3.7, "Tc": 13.9, "Br": 37.8}}, "ground_state": {"method": "r²SCAN+rVV10", "program": "our DFT code", "energy_above_hull_meV_per_atom": 70, "magnetic_order": "antiferromagnetic"}, "notes_on_the_results": {"notes": ["The basins leave out 8% of the cell, where the density is under 0.001 electrons per bohr³."]}, "run_times": {"this_property": ["Our DFT code, r²SCAN+rVV10 single point with Bader charges (36 atoms, 54 k-points, spin-polarised): 3.0 min on 16 vCPUs (Intel Xeon)."]}}